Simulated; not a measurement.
{"formula": "NiRh2Ir2", "space_group": "Immm", "property": "magnetocrystalline anisotropy and orbital moments", "method": {"name": "r²SCAN with spin–orbit coupling, in the projected form, by second variation, summed by tetrahedra", "program": "dft", "known_error": "On 20 ferromagnetic metals in our tests, given their measured structures and orders, it had the measured easy direction for 16 and the anisotropy constant within a factor of two for 10, but another order can reverse its sign. r²SCAN has no unique form for spins that can tilt. On 60 random magnets with small cells, in the DFT code but with smearing, older PAW data and coarser k-meshes, the spin–orbit part in its multicollinear form, which we trust less, differed from the projected form's by a median of 21%, and had the other sign for 6. In the projected form, second variation came within 10% of self-consistent runs for 56 of the 58 of those that had both."}, "notes": ["With so heavy an element, second variation can be a third off a self-consistent result.", "The anisotropy is for 0 K, and includes the dipolar energy. We haven't tested the orbital moments against measurements."], "caution": "Some of these results are doubtful; see the notes after them.", "values": {"anisotropy_constant_MJ_per_m3": 0.14, "anisotropy_energy_meV_per_magnetic_atom": 0.058, "easy_axis": "c", "hard_axis": "a", "direction_is_clear_of_the_k_point_error": false, "spin_magnetisation_T": 0.1, "orbital_moments_μB": {"spins along c": {"Ni": 0.009, "Rh": 0.005, "Ir": 0.005}, "spins along b": {"Ni": 0.023, "Rh": 0.005, "Ir": 0.012}}}, "structure": {"cell": {"a": 2.683, "b": 3.737, "c": 13.295}, "sites": [["Ni", "2a", 0, 0, 0], ["Rh", "4i", 0, 0, 0.1972], ["Ir", "4i", 0, 0, 0.4038]], "relaxed_in": "r²SCAN", "starting_structure": "a calculated one from the Alexandria database"}, "ground_state": {"method": "r²SCAN", "program": "dft", "energy_above_hull_meV_per_atom": 32, "magnetic_order": "ferromagnetic", "kind_of_order_is_decided_in_this_method": false}, "notes_on_the_results": {"notes": ["Spin–orbit coupling is added to the collinear state by second variation. In r²SCAN the spin moments within atomic spheres are Ni 0.37, Ir 0.09 μB.", "The easiest direction comes out as c. Spins along b cost 0.058 meV per magnetic atom more, and along a, the hardest, 0.775. The barrier between the first two is K = 0.139 MJ/m³, to within about 0.139 from the k-points and how they are summed. K is too near its error, so which direction is easier isn't settled.", "In meV per magnetic atom, the energy along b less that along c is made of −0.057 from spin–orbit coupling in second variation with smearing, +0.116 from removing the smearing and −0.001 from the dipolar fields between the atoms (without a sample's shape). Half the change in each element's spin–orbit energy is Ni −0.119, Rh +0.044, Ir +0.067. That splits what two elements cause together equally between them, and would add up to the first part if second order were exact. Here the shares add up to −0.008, which is far from it, so they are at best a rough guide to which element causes the anisotropy.", "Orbital moments are means over a site's atoms, projected on orthogonalised (Löwdin) atomic orbitals, in second variation, and positive where parallel to the atom's spin.", "The anisotropy field 2|K|/M would be 3.62 T and the hardness 4.33, but no field, magnetic hardness or energy product is given as a value, since K's sign isn't settled.", "The dipolar part is summed over the spin density of the run without spin–orbit coupling. It leaves out each atom's field on itself, taking an atom to be all the points that lie nearest to it.", "In its projected form, r²SCAN sees the spin density only along the direction that is being tested, so a tilt of the spins away from that direction has no exchange field.", "The finest k-mesh has 18,225 points. The directions' energies are summed on it by tetrahedra, which have no smearing but converge more slowly with the k-mesh. The density, the spin and orbital moments and the elements' shares have a Gaussian smearing of 0.1 eV. The PAW data and the cutoff, of 627 eV, are the defaults of the DFT code.", "The remaining notes are on the crystal's structure and ground state.", "The magnetic order is undecided, since the lowest states are too close to rank with confidence. DFT often gives a metal weak moments that the real one lacks, so this one's may not be real."]}, "run_times": {"this_property": ["r²SCAN single point (5 atoms, 675 k-points, spin-polarised): 22 s on 4 vCPUs (Intel Xeon).", "NumPy and SciPy, dipolar sum over the spin density: 2 s on 4 vCPUs (Intel Xeon).", "r²SCAN single point with force-theorem magnetic anisotropy, continued from the converged state, 2 runs (5 atoms, 675 k-points, spin-polarised): 2.6 min (5,400-point k-mesh for the non-self-consistent bands) and 6.4 min (18,225-point k-mesh for the non-self-consistent bands) on 4 vCPUs (Intel Xeon).", "Together these used 37 vCPU-minutes."]}}